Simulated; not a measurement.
{"formula": "Na2Ag2NpSe4", "space_group": "C2/m", "property": "effective masses", "method": {"name": "r²SCAN without spin–orbit coupling or phonons, as the bare bands' conductivity masses, averaged over each edge's carriers at 300 K", "program": "The DFT code and BoltzTraP2 26.3.1", "known_error": "We have no test on magnets or on bands as narrow as its electrons', whose masses depend strongly on the functional, and whose real carriers often hop as small polarons."}, "notes": ["A carrier's mass is the harmonic mean over directions.", "The distance to the next band is the least at one k-point, among the states within 0.1 eV of the edge.", "The masses are averaged over magnetic domains.", "The moments are held in their order, which a real crystal may have lost at 300 K. Another order, even of nearly the same energy, can halve or double a heavy mass.", "In reality an actinide's 5f bands are much changed by spin–orbit coupling and by correlation, which are left out, so the figures for any edge that is made of them are only a rough guide.", "The remaining notes are on the crystal's structure and ground state.", "A partly filled 5f shell has several states in r²SCAN, and a calculation can end in one that is up to 0.1 eV per atom above the lowest, with another gap and another ranking of the magnetic orders.", "The ground state's moments on neptunium are the spins alone, without the orbital moments that spin–orbit coupling brings. The real moments on neptunium, and their order, may be quite different, or they may vanish.", "r²SCAN puts the filled 5f levels of neptunium too high and the empty ones too low, so the real gap may be much wider than r²SCAN's.", "r²SCAN can choose the wrong magnetic order, or give one to a crystal that really has none."], "caution": "Some of these results are doubtful; see the notes after them.", "values": {"electron_mass_mₑ": 6.1, "electron_masses_by_direction_mₑ": {"along b": 4.2, "at 15° from the normal to the bc plane": 5.9, "at 15° from c": 11}, "electron_density_of_states_mass_mₑ": 6.8, "effective_density_of_conduction_states_at_300_K_per_cm3": 4.4e+20, "distance_to_the_next_conduction_band_of_its_spin_eV": 0.01, "hole_mass_mₑ": 0.9, "hole_masses_by_direction_mₑ": {"along b": 0.37, "at 17° from [10−1]": 2.5, "at 23° from [101]": 5.0}, "hole_density_of_states_mass_mₑ": 1.5, "effective_density_of_valence_states_at_300_K_per_cm3": 4.4e+19, "distance_to_the_next_valence_band_of_its_spin_eV": 0.32}, "structure": {"cell": {"a": 15.309, "b": 4.168, "c": 7.753, "beta": 116.64}, "sites": [["Na", "4i", 0.1434, 0, 0.5553], ["Ag", "4i", 0.3195, 0, 0.0244], ["Np", "2a", 0, 0, 0], ["Se", "4i", 0.2076, 0, 0.2202], ["Se", "4i", 0.4943, 0, 0.7393]], "relaxed_in": "r²SCAN", "starting_structure": "a calculated one from the Alexandria database"}, "ground_state": {"method": "r²SCAN", "program": "dft", "energy_above_hull_meV_per_atom": 7, "magnetic_order": "antiferromagnetic"}, "notes_on_the_results": {"notes": ["The gap of these bands, 0.70 eV, is well under HSE06's, 1.41, so their edges may be other states than the real ones, or have other shapes.", "The magnetic cell is twice as large as the crystal's primitive cell. That folds the bands, so the next band can be the same one, brought from another wavevector.", "A check of the slopes at some points suggests that the interpolation makes the electrons about 12% too heavy."]}, "run_times": {"this_property": ["r²SCAN single point with band energies, with its SCF unconverged, 5 runs (18 atoms, 120 k-points, spin-polarised): from 4.7 min (bands at 296 k-points) to 9.4 min (bands at 76 k-points) on 16 vCPUs, summing to 40 min.", "r²SCAN single point with band energies, 5 runs (18 atoms, 120 k-points, spin-polarised): from 11 min (bands at 76 k-points) to 14 min (bands at 320 k-points) on 32 vCPUs (Intel Xeon), summing to 60 min.", "BoltzTraP2, band interpolation and Boltzmann transport (18 atoms, 12 bands, 599 irreducible k-points): 12 s on 4 vCPUs (AMD EPYC).", "Together these used 42 vCPU-hours."]}}